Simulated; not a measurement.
{"formula": "Sc3Cu4Sn2Si2", "space_group": "Immm", "property": "relaxed structure and formation energy", "method": {"name": "r²SCAN", "program": "dft", "known_error": "On alloys and other crystals with few anions or none in our tests, it missed measured formation enthalpies by 0.05 eV per atom and volumes by 1.5% on average. Its competing phases and elements may have used any of our builds. Put on one zero, their energies agreed within 0.13 meV per atom in nine of ten, but about one magnetic run in fifty ended in another state."}, "notes": ["A learned potential took the relaxation's first steps, and DFT finished it. No distortion of lower symmetry was looked for, except any that an order of spins or orbitals brings, so the crystal may be unstable against one.", "The values with spin–orbit coupling rest on a further run, with no atom moved. All the others leave it out.", "The hull is built from a list of measured and predicted phases of these elements, in the same method. Most of those were relaxed by a learned potential and then loosely by DFT, which in a few left the potential's cell as it was.", "In our tests the cohesive energies of 22 transition metals missed by 0.4 eV per atom on average, and a compound carries its elements' errors in proportion.", "The states at the Fermi level are averaged over about 0.1 eV.", "A label such as Sc1 counts that element's sites, in the structure's order.", "The formation energy is relative to hcp Sc (ferromagnetic in r²SCAN, unlike the real metal; the moments lower that metal by about 40 meV per Sc atom), fcc Cu, grey Sn and diamond Si.", "Our list of phases has no other structure of this formula, so none was compared.", "r²SCAN puts grey tin, the reference for Sn, about 0.1 eV per atom too far below white tin, the metal (against the real difference in Mehl et al., arXiv:2010.07168). So a metal's formation energy can be about 0.1 eV too high for each Sn atom, as our fit to measured intermetallics also finds, with a wide scatter. That changes its energy above the hull only where elemental Sn is a competing phase."], "values": {"formation_energy_eV_per_atom": -0.514, "energy_above_hull_meV_per_atom": 60, "cohesive_energy_eV_per_atom": 4.47, "band_gap_eV": 0.0, "states_at_fermi_level_per_eV_per_atom": 0.19, "unenhanced_sommerfeld_coefficient_mJ_per_K2_per_mol_of_atoms": 0.45, "density_g_per_cm3": 6.14, "volume_Å3_per_atom": 16.78, "magnetic_order": "none", "formation_energy_with_spin_orbit_eV_per_atom": -0.515, "band_gap_with_spin_orbit_eV": 0.0, "states_at_fermi_level_with_spin_orbit_per_eV_per_atom": 0.19, "dimensions_of_bonding": 3, "is_polar": false, "nearest_neighbours_Å": {"Cu–Si": 2.44, "Cu–Sn": 2.62, "Sc–Cu": 2.78, "Sc–Sn": 2.83}, "neighbours": {"Sc1": "4 Sn at 2.83 Å and 2 Si at 2.94 Å", "Sc2": "6 Cu (2 at 2.78 and 4 at 2.97 Å), 2 Si at 2.88 Å, 4 Sn at 3.05 Å and 1 Sc at 3.62 Å [2 more Si at 3.54 Å]", "Cu": "3 Si (2 at 2.44 and 1 at 2.45 Å), 3 Cu (1 at 2.59 and 2 at 2.78 Å), 1 Sn at 2.62 Å and 3 Sc (1 at 2.78 and 2 at 2.97 Å)", "Sn": "2 Cu at 2.62 Å, 1 Sn at 2.76 Å and 6 Sc (2 at 2.83 and 4 at 3.05 Å)", "Si": "6 Cu (4 at 2.44 and 2 at 2.45 Å) and 3 Sc (2 at 2.88 and 1 at 2.94 Å)"}, "lowest_mixture_of_other_formulas": [{"formula": "Sc3Cu4Si4", "space_group": "Immm", "share_of_atoms": 0.5, "formation_energy_eV_per_atom": -0.652, "structure_is_from": "the Materials Project"}, {"formula": "ScCuSn", "space_group": "F-43m", "share_of_atoms": 0.409, "formation_energy_eV_per_atom": -0.607, "structure_is_by_analogy": true}, {"formula": "Cu", "share_of_atoms": 0.045}, {"formula": "Sn", "share_of_atoms": 0.045}], "energy_above_that_mixture_meV_per_atom": 60}, "structure": {"cell": {"a": 4.045, "b": 6.709, "c": 13.603}, "sites": [["Sc", "2a", 0, 0, 0], ["Sc", "4j", 0.5, 0, 0.3669], ["Cu", "8l", 0, 0.307, 0.3142], ["Sn", "4h", 0, 0.206, 0.5], ["Si", "4i", 0, 0, 0.2162]], "relaxed_in": "r²SCAN", "before_relaxation": {"source": "a calculated one from the Open Quantum Materials Database", "space_group": "Immm", "cell": {"a": 4.058, "b": 6.738, "c": 13.64}, "sites": [["Sc", "2a", 0, 0, 0], ["Sc", "4j", 0.5, 0, 0.3675], ["Cu", "8l", 0, 0.3071, 0.3155], ["Sn", "4h", 0, 0.2063, 0.5], ["Si", "4i", 0, 0, 0.2163]]}}, "notes_on_the_results": {"notes": ["No lower state came from starting with parallel spins."]}, "run_times": {"relaxation_and_ground_state": ["The learned potential PET-MAD, first guess at the structure, which DFT may not use (11 atoms): 10 s on 4 vCPUs (AMD EPYC).", "r²SCAN single point, 5 runs (11 atoms): from 12 s (48 k-points, spin-polarised) to 25 s (480 k-points) on 4 vCPUs (AMD EPYC), summing to 84 s.", "r²SCAN relaxation (11 atoms, 192 k-points, 5 steps): 8 s on 16 vCPUs (AMD EPYC).", "r²SCAN single point with band energies (11 atoms, 240 k-points, bands at 193 k-points): 15 s on 16 vCPUs (AMD EPYC).", "r²SCAN single point with density of states (11 atoms, 135 k-points, 1,080-point k-mesh for the density of states): 15 s on 16 vCPUs (AMD EPYC).", "r²SCAN+SOC single point with density of states (11 atoms, 135 k-points, 1,080-point k-mesh for the density of states): 30 s on 16 vCPUs (AMD EPYC).", "Together these used 24 vCPU-minutes."]}}